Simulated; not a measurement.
{"formula": "Cu2GeS3", "space_group": "Imm2", "property": "point defect", "of": {"defect": "N on S's site", "site": ["S", "2b", 0, 0.5, 0.2591]}, "method": {"name": "HSE06 supercell at one k-point, with the atoms held where r²SCAN left them after a search in PBEsol, and corrected for its size", "program": "VASP 6.6.1, with our DFT code for the band gap and the permittivities, and pydefect 0.10.1 for the correction", "known_error": "Only two deep acceptors' levels were checked, which were 0.06 and 0.13 eV deeper than measured; those tests had no host whose gap r²SCAN closes."}, "notes": ["A shallow level's depth isn't the hybrid's own, since the model takes its mass and permittivity from the study in r²SCAN.", "The remaining notes are on the crystal's structure and ground state.", "r²SCAN puts Cu's and Ag's filled d levels too high, so such a compound's gap is typically 0.6 to 1.1 eV too narrow, and can close."], "caution": "Some of these results are doubtful; see the notes after them.", "values": {"host_band_gap_eV": 0.65, "stable_charges": [0, -1], "transition_levels": [{"charges": "0/-1", "above_valence_band_eV": 0.04, "below_conduction_band_eV": 0.61, "kind": "shallow acceptor"}]}, "structure": {"cell": {"a": 3.748, "b": 11.105, "c": 5.277}, "sites": [["Cu", "4d", 0, 0.3334, 0], ["Ge", "2a", 0, 0, 0.0304], ["S", "2b", 0, 0.5, 0.2591], ["S", "4d", 0, 0.1678, 0.2562]], "relaxed_in": "r²SCAN", "starting_structure": "a calculated one from the Materials Project"}, "ground_state": {"method": "r²SCAN", "program": "our DFT code", "energy_above_hull_meV_per_atom": 11, "magnetic_order": "none"}, "notes_on_the_results": {"notes": ["Charges from +1 to −1 were calculated, in a supercell of 54 atoms whose images lie 11.1 Å apart. There, at one mean-value k-point, away from Γ, VASP relaxed nine defect structures with PBEsol, and then, with r²SCAN, the best at each charge that the defect held. A relaxation stops, often at its first step in the second functional, once it is predicted to gain under 4 meV more in the first or 8 meV in the second, and that gain is counted. One that runs out of steps may have up to 50 meV left. The size correction (after Kumagai and Oba) uses a static permittivity of 9.1 to 12.6 by axis, from our DFT code's perturbation theory with r²SCAN. That functional gives this crystal next to no gap, so the permittivity is a rough one, from a coarse k-mesh that avoids the points of high symmetry, and with the response to a field in HSE06. Of two sites it is on the one that is lowest at a charge of −1, by 0.39 eV in PBEsol. Its other charges were started only there, and on another site its levels may differ.", "VASP then ran HSE06 on two of the defect's structures and on the perfect cell, with the atoms held. Those are the states that were stable in r²SCAN or might become so, and the hybrid hasn't tested any other charge. The valence-band top is the perfect cell's highest level, moved by r²SCAN's step from its k-point to the true top, and the gap of 0.6 eV is HSE06's by our DFT code.", "As the Fermi level rises through the gap, the defect's charge goes from 0 to −1. (0/−1) is shallow: no deeper state of its hole was found, and a hydrogen-like model with a calculated band mass of 0.29 free-electron masses binds it by roughly 0.037 eV. No positive state was found to be stable in the gap.", "Counting from the valence-band top, the study from r²SCAN's energies, in the same gap, has (0/−1) shallow, about 0.037 eV from the valence-band top by a hydrogen-like model.", "At a charge of −1, it has 2 Ge at 1.92 Å and 2 Cu at 2.05 Å, where S had 2 Cu at 2.30 Å and 2 Ge at 2.36 Å.", "In HSE06 some of the charge is in a band at a charge of 0, so that state is left out.", "These further numbers aren't settled. A state at a charge of 0 isn't counted, since some of the charge is in a band. If it is counted, then by HSE06's own states, at 0 and −1, (0/−1) lies 0.00 eV above the valence-band top. The energy of so spread a hole depends on the cell. At its one k-point, the perfect crystal's highest filled level lies 0.24 eV below the valence-band top, and the hole gains up to 0.13 eV by exchange with itself.", "With so narrow a gap in r²SCAN the bands are far from parabolic, so the band mass is rough, and so is a shallow level's depth. Only the nearest neighbours are listed, so longer bonds may be left out.", "In r²SCAN the crystal's bands meet or nearly do, so its step to the valence-band top is rough.", "Another form of this crystal is 2 meV per atom lower, so this one may be unstable to a distortion that this supercell can't hold."]}, "run_times": {"this_property": ["Our DFT code, r²SCAN single point (6 atoms, 72 k-points): 6 s on 4 vCPUs (AMD EPYC).", "Our DFT code, HSE06 single point with band energies, 2 runs (6 atoms, 135 k-points): 45 s (bands at 2 k-points) and 61 s (bands at 4 k-points) on 16 vCPUs (AMD EPYC).", "Our DFT code, HSE06 single point (6 atoms, 135 k-points): 24 s on 16 vCPUs (AMD EPYC).", "Our DFT code, r²SCAN single point with band energies (6 atoms, 243 k-points, bands at 4 k-points): 8 s on 4 vCPUs (AMD EPYC).", "Our DFT code, r²SCAN DFPT permittivity and Born charges with their ground state, stopped by an error (6 atoms, 72 k-points): 67 s on 16 vCPUs (AMD EPYC).", "Our DFT code, HSE06 DFPT permittivity and Born charges with their ground state (6 atoms, 72 k-points): 11 min on 16 vCPUs (AMD EPYC).", "Our DFT code, r²SCAN DFPT Γ-point phonons with their ground state (6 atoms, 72 k-points): 5.8 min on 4 vCPUs (AMD EPYC).", "pydefect, finite-size charge corrections, 9 runs: 2 to 3 s each on 4 vCPUs (AMD EPYC), summing to 19 s.", "Its runs, timed or not, include those on the perfect crystal, and the semilocal search for the defect's structures."]}}